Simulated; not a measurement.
{"material": "amorphous SiO₂/largely crystalline HfO₂ with an oxide layer of 50% Be and 50% Cs", "family": "dipole layers between amorphous silica and largely crystalline hafnia", "design": {"dopant": "Cs", "codopant": "Be", "share": 50}, "added_cations_1e14_per_cm2": {"Be": 3.63, "Cs": 3.63}, "method": "Learned potentials made this structure. NEP89 quenched the two films, and PET-MAD relaxed them, and then, with every mass set to 25 u, melted the middle of the stack at 5000 K, held it at 3200 K for 4.5 ps, cooled it to 1400 K in 9 ps and then to 100 K, and relaxed it. r²SCAN at 500 eV (PAW, Γ point, dipole correction) then relaxed it for up to 12 steps, towards 0.12 eV/Å. Atoms tagged 0 stayed where the potentials put them, and those tagged 2 moved as one body. The undoped stacks' and crystalline oxides' values were calculated beforehand in the DFT code, with the same PAW files. A threshold shift is the vacuum step of a blank, which is the same stack with a layer of HfO₂, less this stack's.", "check_against_measurements": "This method missed its check: for six elements, differences between mean shifts were 0.32 V off, where 0.25 was allowed and predicting no change gives 0.44. That supports a large change's direction, and not its size. The other quantities are unchecked. No measured shift was compared for Be. No measured shift was compared for Cs.", "limits": "There is no silicon channel, gate metal or fixed charge, and the layer was put at the interface by hand. The potentials have no explicit long-range electrostatics. PET-MAD's energies favour large dipoles more than r²SCAN's do, so it probably exaggerates differences between layers. The slab's free faces can set its gap. The melt's height is fixed by an assumed volume for each oxide, which the added thickness mostly repeats.", "note": "This is one small glass. Its step scatters from glass to glass by 0.6 to 1.2 V, depending on the layer, so only the mean of many is a prediction. A state's shares are as the DFT code divides it among the atoms, and another division would give other shares.", "zero_of_the_shifts": "The blank only adds HfO₂ to HfO₂, which should shift nothing, yet its vacuum step lies 0.26 ± 0.05 V from that of the stack with no layer, for an unknown cause. So the zero of these shifts is unsure by about that much, and those from the blank were mostly more negative than the measured ones.", "threshold_shift_of_all_cells_V": {"mean": -1.373, "standard_error": 0.101, "cells": 124, "mean_from_the_stack_with_no_layer": -1.105}, "r2SCAN": {"vacuum_step_hafnia_less_silica_eV": -1.559, "slab_gap_eV": 2.235, "highest_filled_state_shares": {"Si": 0.05, "O": 0.88, "Hf": 0.0, "Be": 0.0, "Cs": 0.08}, "lowest_empty_state_shares": {"Si": 0.0, "O": 0.44, "Hf": 0.54, "Be": 0.0, "Cs": 0.01}, "threshold_shift_V": 0.186, "largest_force_left_eV_per_angstrom": 0.086, "dopants": {"Be": {"effective_coordination_number": 2.88, "oxygen_bond_angstrom": 1.546, "share_of_its_oxygens_on_Si": 0.45, "share_of_its_oxygens_on_Hf": 0.64}, "Cs": {"effective_coordination_number": 5.83, "oxygen_bond_angstrom": 3.05, "share_of_its_oxygens_on_Si": 0.6, "share_of_its_oxygens_on_Hf": 0.48}}, "Si_O_Si_bridges": 44, "oxygens_on_one_Si": 8, "O_O_bonds": 0}, "structure_from_the_learned_potentials": {"cell_angstrom": [10.5, 10.5, 29.0], "elements": "Si Si Si O Si O Si O O O O Si Si Si Si O O Si O Si Si O O Si O Si O O Si O O Si O Si O Si Si O Si Si Si O O O O O O O O Si O O O O Si O O O O O O O O O O O O O O O O O O Hf Hf O O O O O O O O O Hf O O O O O O O O Hf O O O Hf O Hf O O Hf O Hf Hf Hf O O O Hf O O Hf Hf O O Hf O O Hf Hf O O O Hf Hf O O Hf Hf O Hf O O O O Hf Hf O O Hf O O Be Be O Cs Be O Cs O O Cs Be Cs O O", "tags": "10111100011101110101110110100110100001000111000001010100100100000101011121111211211122212221211122121122112222222211222211212111121121211212122111111111111111", "positions_angstrom": [[2.747, 7.761, 11.434], [4.583, 10.281, 6.29], [5.197, 6.537, 11.388], [0.649, 0.856, 11.425], [9.901, 8.494, 12.344], [8.49, 3.69, 10.193], [7.96, 3.932, 8.676], [3.571, 0.845, 5.532], [2.392, 4.998, 7.794], [3.125, 1.019, 12.599], [5.654, 6.666, 9.853], [8.073, 6.227, 11.875], [2.43, 1.911, 6.049], [2.24, 0.403, 11.416], [3.715, 4.473, 13.217], [2.894, 0.685, 9.976], [4.439, 0.126, 7.893], [0.737, 3.407, 13.575], [9.932, 1.533, 7.548], [8.91, 3.508, 11.723], [9.546, 0.726, 11.417], [4.353, 7.871, 11.782], [4.771, 2.489, 9.07], [2.408, 6.897, 14.311], [4.404, 5.224, 11.92], [3.667, 1.329, 8.694], [2.784, 6.867, 10.066], [2.744, 3.464, 5.62], [8.448, 7.494, 6.847], [9.003, 7.188, 12.746], [3.066, 8.12, 15.159], [3.612, 7.319, 6.577], [2.092, 6.967, 12.706], [7.721, 10.218, 6.108], [0.664, 5.128, 5.928], [2.115, 6.365, 8.625], [6.062, 6.389, 8.315], [8.669, 1.938, 12.134], [2.249, 4.91, 6.169], [8.604, 1.15, 8.402], [9.87, 1.815, 5.944], [2.241, 3.787, 13.061], [10.366, 8.163, 10.774], [8.572, 6.388, 10.312], [9.361, 3.34, 5.607], [0.924, 1.578, 5.479], [7.606, 2.42, 8.217], [9.434, 7.773, 8.124], [8.337, 8.736, 5.806], [9.86, 7.149, 9.577], [4.711, 6.505, 7.455], [4.577, 3.206, 13.669], [7.852, 10.403, 7.721], [9.021, 9.876, 12.149], [9.651, 4.77, 6.35], [9.295, 4.494, 7.923], [0.581, 6.195, 9.168], [6.132, 10.405, 5.763], [3.072, 6.178, 5.521], [8.057, 4.694, 12.45], [4.128, 8.732, 5.991], [7.008, 7.414, 7.54], [8.808, 6.131, 6.016], [6.715, 4.896, 8.305], [2.352, 7.602, 7.586], [0.323, 8.67, 13.63], [8.712, 0.802, 5.365], [2.223, 9.265, 11.466], [2.51, 1.845, 7.676], [8.977, 0.724, 9.9], [6.575, 6.728, 12.215], [10.426, 3.748, 12.191], [8.82, 1.658, 23.562], [3.217, 5.035, 18.523], [4.239, 10.288, 19.392], [4.94, 1.633, 20.049], [1.476, 6.185, 18.259], [8.79, 3.409, 21.607], [7.314, 4.814, 19.293], [10.127, 5.171, 19.969], [1.136, 8.644, 23.635], [5.067, 8.43, 19.96], [0.498, 8.48, 17.46], [4.459, 3.412, 17.979], [4.945, 5.146, 22.092], [8.824, 8.651, 23.571], [8.788, 10.398, 21.615], [2.768, 9.119, 18.425], [6.065, 3.4, 21.795], [3.575, 1.651, 23.574], [8.793, 6.908, 21.606], [3.477, 5.637, 14.37], [0.82, 6.903, 21.806], [2.997, 1.896, 17.261], [2.016, 3.796, 17.356], [6.484, 7.29, 17.451], [3.576, 8.642, 23.562], [7.534, 6.9, 23.188], [9.882, 1.619, 19.899], [10.2, 5.155, 22.093], [0.657, 1.878, 14.087], [0.151, 4.276, 14.815], [7.529, 3.404, 23.188], [3.541, 6.88, 21.614], [8.089, 8.527, 17.073], [10.136, 7.043, 19.119], [10.2, 8.65, 22.105], [3.535, 10.403, 21.617], [3.536, 3.391, 21.608], [3.574, 5.138, 23.568], [10.201, 1.652, 22.1], [1.134, 1.652, 23.63], [1.131, 5.152, 23.626], [7.532, 10.402, 23.196], [8.185, 0.323, 19.605], [9.663, 3.517, 17.517], [0.813, 3.402, 21.809], [2.285, 10.398, 23.205], [6.385, 8.648, 23.619], [0.814, 10.399, 21.822], [0.811, 10.213, 18.498], [6.414, 6.925, 19.337], [6.38, 5.151, 23.617], [8.975, 8.052, 15.454], [8.821, 5.159, 23.558], [5.801, 3.367, 19.477], [0.305, 4.903, 16.708], [9.472, 6.25, 17.406], [6.419, 10.23, 18.852], [2.284, 6.894, 23.198], [2.366, 7.751, 17.071], [0.09, 8.868, 19.97], [4.944, 1.652, 22.097], [9.164, 10.255, 18.011], [6.382, 1.657, 23.621], [4.549, 0.534, 17.43], [2.423, 1.002, 18.994], [4.952, 8.646, 22.095], [9.044, 3.542, 19.38], [6.06, 10.401, 21.811], [8.209, 7.888, 19.198], [2.284, 3.398, 23.196], [6.066, 6.896, 21.797], [4.852, 5.229, 19.875], [5.996, 10.469, 17.384], [1.511, 1.266, 15.198], [3.861, 6.374, 17.377], [6.005, 0.192, 10.54], [3.474, 2.054, 13.727], [6.891, 9.918, 16.32], [6.497, 5.264, 15.404], [7.45, 2.192, 19.157], [3.02, 1.677, 15.202], [5.143, 9.711, 14.123], [10.343, 7.85, 14.865], [8.693, 1.519, 15.489], [1.071, 6.717, 15.324], [1.216, 0.826, 16.692]]}, "structure_after_r2SCAN": {"cell_angstrom": [10.5, 10.5, 29.0], "elements": "Si Si Si O Si O Si O O O O Si Si Si Si O O Si O Si Si O O Si O Si O O Si O O Si O Si O Si Si O Si Si Si O O O O O O O O Si O O O O Si O O O O O O O O O O O O O O O O O O Hf Hf O O O O O O O O O Hf O O O O O O O O Hf O O O Hf O Hf O O Hf O Hf Hf Hf O O O Hf O O Hf Hf O O Hf O O Hf Hf O O O Hf Hf O O Hf Hf O Hf O O O O Hf Hf O O Hf O O Be Be O Cs Be O Cs O O Cs Be Cs O O", "tags": "10111100011101110101110110100110100001000111000001010100100100000101011121111211211122212221211122121122112222222211222211212111121121211212122111111111111111", "positions_angstrom": [[2.871, 7.7, 11.355], [4.583, 10.281, 6.29], [5.353, 6.523, 11.353], [0.722, 0.762, 11.416], [9.995, 8.569, 12.309], [8.447, 3.715, 10.211], [7.96, 3.932, 8.676], [3.571, 0.845, 5.532], [2.392, 4.998, 7.794], [3.241, 0.905, 12.538], [5.783, 6.742, 9.843], [8.224, 6.254, 11.904], [2.43, 1.911, 6.049], [2.309, 0.316, 11.372], [3.946, 4.393, 13.019], [2.886, 0.684, 9.943], [4.439, 0.126, 7.893], [0.976, 3.469, 13.348], [9.932, 1.533, 7.548], [9.093, 3.564, 11.663], [9.62, 0.735, 11.405], [4.451, 7.788, 11.79], [4.771, 2.489, 9.07], [2.709, 6.855, 14.134], [4.622, 5.133, 11.728], [3.667, 1.329, 8.694], [2.899, 6.804, 10.005], [2.744, 3.464, 5.62], [8.448, 7.494, 6.847], [9.117, 7.264, 12.745], [3.445, 8.099, 14.873], [3.612, 7.319, 6.577], [2.21, 6.862, 12.588], [7.721, 10.218, 6.108], [0.664, 5.128, 5.928], [2.115, 6.365, 8.625], [6.062, 6.389, 8.315], [8.869, 2.015, 12.142], [2.249, 4.91, 6.169], [8.604, 1.15, 8.402], [9.87, 1.815, 5.944], [2.482, 3.744, 12.798], [10.363, 8.275, 10.713], [8.657, 6.388, 10.335], [9.361, 3.34, 5.607], [0.924, 1.578, 5.479], [7.606, 2.42, 8.217], [9.434, 7.773, 8.124], [8.337, 8.736, 5.806], [9.884, 7.2, 9.573], [4.711, 6.505, 7.455], [4.818, 3.11, 13.412], [7.852, 10.403, 7.721], [9.069, 9.931, 12.199], [9.651, 4.77, 6.35], [9.295, 4.494, 7.923], [0.608, 6.232, 9.214], [6.132, 10.405, 5.763], [3.072, 6.178, 5.521], [8.309, 4.728, 12.502], [4.128, 8.732, 5.991], [7.008, 7.414, 7.54], [8.808, 6.131, 6.016], [6.715, 4.896, 8.305], [2.352, 7.602, 7.586], [0.563, 8.724, 13.475], [8.712, 0.802, 5.365], [2.333, 9.186, 11.349], [2.51, 1.845, 7.676], [9.0, 0.76, 9.912], [6.7, 6.679, 12.236], [10.649, 3.789, 11.961], [9.321, 1.764, 23.245], [3.632, 5.171, 18.259], [4.672, 10.403, 19.092], [5.414, 1.74, 19.74], [1.919, 6.344, 18.056], [9.291, 3.515, 21.291], [7.754, 4.922, 18.98], [10.595, 5.249, 19.668], [1.636, 8.75, 23.319], [5.524, 8.555, 19.662], [0.896, 8.603, 17.207], [4.869, 3.534, 17.683], [5.445, 5.252, 21.775], [9.324, 8.757, 23.255], [9.288, 10.504, 21.299], [3.2, 9.256, 18.141], [6.565, 3.506, 21.479], [4.075, 1.757, 23.257], [9.294, 7.014, 21.289], [3.724, 5.548, 14.186], [1.321, 7.009, 21.49], [3.36, 2.032, 17.036], [2.412, 3.936, 17.13], [6.837, 7.426, 17.181], [4.076, 8.748, 23.245], [8.035, 7.006, 22.871], [10.338, 1.692, 19.578], [10.701, 5.261, 21.776], [0.848, 1.974, 13.945], [0.481, 4.433, 14.549], [8.029, 3.51, 22.871], [4.042, 6.986, 21.297], [8.391, 8.725, 16.829], [10.542, 7.146, 18.843], [10.701, 8.756, 21.788], [4.035, 10.509, 21.3], [4.036, 3.497, 21.291], [4.074, 5.244, 23.251], [10.701, 1.758, 21.783], [1.634, 1.758, 23.313], [1.631, 5.258, 23.309], [8.032, 10.508, 22.879], [8.588, 0.44, 19.324], [10.088, 3.576, 17.227], [1.313, 3.508, 21.493], [2.786, 10.504, 22.888], [6.885, 8.754, 23.303], [1.314, 10.505, 21.505], [1.199, 10.358, 18.257], [6.835, 7.021, 19.053], [6.88, 5.257, 23.3], [9.303, 8.129, 15.296], [9.321, 5.265, 23.242], [6.234, 3.476, 19.159], [0.712, 4.996, 16.456], [9.89, 6.293, 17.181], [6.843, 10.351, 18.498], [2.784, 7.0, 22.882], [2.757, 7.87, 16.828], [0.489, 8.972, 19.693], [5.444, 1.758, 21.781], [9.537, 10.368, 17.737], [6.882, 1.763, 23.304], [4.934, 0.705, 17.135], [2.839, 1.126, 18.769], [5.452, 8.752, 21.778], [9.484, 3.65, 19.077], [6.56, 10.507, 21.494], [8.598, 8.01, 18.914], [2.785, 3.504, 22.88], [6.567, 7.002, 21.48], [5.305, 5.345, 19.568], [6.363, 10.643, 17.056], [1.734, 1.396, 15.046], [4.262, 6.466, 17.072], [6.016, 1.499, 11.027], [3.682, 1.989, 13.551], [7.23, 10.09, 15.976], [6.722, 5.332, 15.299], [7.889, 2.309, 18.852], [3.242, 1.794, 15.02], [5.638, 9.592, 13.761], [10.686, 7.943, 14.756], [8.829, 1.822, 15.281], [1.413, 6.794, 15.199], [1.513, 0.959, 16.531]]}, "run_times": ["melt and quench of 2 cells with the learned potential PET-MAD, 64 runs (158 atoms): 2,095 to 4,221 s each on 4 vCPUs (AMD EPYC, Intel Xeon).", "r²SCAN relaxation, 125 runs (158 atoms): 93 to 1,151 s each on 16 vCPUs (AMD EPYC, Intel Xeon).", "HSE06 single point, 4 runs (158 atoms): 336 to 896 s each on 16 vCPUs (AMD EPYC, Intel Xeon)."]}